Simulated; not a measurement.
{"formula": "Ag2MnCr2Se6", "space_group": "C2/m", "property": "effective masses", "method": {"name": "r²SCAN without spin–orbit coupling or phonons, as the bare bands' conductivity masses, averaged over each edge's carriers at 300 K", "program": "The DFT code and BoltzTraP2 26.3.1", "known_error": "We have no test on magnets, whose masses depend strongly on the functional."}, "notes": ["A carrier's mass is the harmonic mean over directions.", "The distance to the next band is the least at one k-point, among the states within 0.1 eV of the edge.", "The moments are held in their order, which a real crystal may have lost at 300 K. Another order, even of nearly the same energy, can halve or double a heavy mass.", "The remaining notes are on the crystal's structure and ground state.", "r²SCAN can choose the wrong magnetic order, or give one to a crystal that really has none."], "caution": "Some of these results are doubtful; see the notes after them.", "structure": {"cell": {"a": 6.359, "b": 11.011, "c": 6.921, "beta": 77.66}, "sites": [["Ag", "4g", 0, 0.1407, 0], ["Mn", "2c", 0, 0, 0.5], ["Cr", "4h", 0, 0.3322, 0.5], ["Se", "4i", 0.2812, 0, 0.7033], ["Se", "8j", 0.2113, 0.1667, 0.2934]], "relaxed_in": "r²SCAN", "starting_structure": "a calculated one from the Alexandria database"}, "values": {"electron_mass_mₑ": 1.6, "electron_masses_by_direction_mₑ": {"along a": 0.79, "along b": 2.1, "normal to the ab plane": 7.4}, "electron_density_of_states_mass_mₑ": 5.4, "effective_density_of_conduction_states_at_300_K_per_cm3": 3.1e+20, "distance_to_the_next_conduction_band_of_its_spin_eV": 0.14, "hole_mass_mₑ": 0.54, "hole_masses_by_direction_mₑ": {"at 11° from a": 0.27, "along b": 0.86, "at 11° from the normal to the ab plane": 1.5}, "hole_density_of_states_mass_mₑ": 0.6, "effective_density_of_valence_states_at_300_K_per_cm3": 1.2e+19, "distance_to_the_next_valence_band_of_its_spin_eV": 0.07}, "ground_state": {"method": "r²SCAN", "program": "dft", "energy_above_hull_meV_per_atom": 31, "magnetic_order": "antiferromagnetic"}, "notes_on_the_results": {"notes": ["The real crystal may be a metal, without these band edges.", "The magnetic cell is twice as large as the crystal's primitive cell. That folds the bands, so the next band can be the same one, brought from another wavevector.", "The remaining notes are on the crystal's structure and ground state.", "The crystal's relaxation moved far from the starting structure.", "Calculated moments can open a gap as narrow as this crystal's in one that is really a metal, as r²SCAN's do in TaSe₂, though a real gap may also be wider."]}, "run_times": {"this_property": ["r²SCAN single point with band energies, 7 runs (22 atoms, 189 k-points, spin-polarised): from 65 s (bands at 1 k-point) to 4.1 min (bands at 320 k-points) on 16 vCPUs, summing to 18 min.", "BoltzTraP2, band interpolation and Boltzmann transport (22 atoms, 12 bands, 670 irreducible k-points): 27 s on 4 vCPUs (Intel Xeon).", "Together these used 5.0 vCPU-hours."]}}